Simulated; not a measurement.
{"formula": "Ba2Cu2AlF12", "space_group": "P-1", "property": "lattice thermal conductivity", "of": {"temperature_K": 600}, "method": {"name": "the phonons' Boltzmann equation with three-phonon, four-phonon and isotope scattering but none by spins, and wave-like tunnelling between branches, on forces from r²SCAN", "program": "The DFT code, phono3py 4.13 and FourPhonon 1.3, with our own scripts for the force constants", "known_error": "In our tests near 300 K, some in PBEsol, crystals that were too anharmonic for this method or had imaginary modes came out at 0.3 to 4 times the measured value."}, "notes": ["The crystal is taken as perfectly ordered, and any mixing of its elements on one kind of site, as in a solid solution, would usually lower the conductivity, and greatly if their masses differ widely.", "The forces are those of the antiferromagnetic state that was calculated, at 0 K. Heat that the spins carry is left out, and so is their scattering of phonons. That scattering would lower the lattice's part, above all where the spins are disordered. In our test at 300 K, MnF₂, MnO and MnTe, and NiO and Fe₂O₃ with a U, came out at 0.7 to 1.4 times their measured conductivities, but Cr₂O₃ at 3.4 times.", "Wavevectors q are in the reciprocal axes of the conventional cell.", "The remaining notes are on the crystal's structure and ground state.", "r²SCAN can choose the wrong magnetic order, or give one to a crystal that really has none."], "caution": "Some of these results are doubtful; see the notes after them.", "structure": {"cell": {"a": 5.196, "b": 6.824, "c": 7.37, "alpha": 64.43, "beta": 70.61, "gamma": 73.6}, "sites": [["Ba", "2i", 0.2027, 0.2957, 0.2628], ["Cu", "2i", 0.4482, 0.7264, 0.3274], ["Al", "1a", 0, 0, 0], ["F", "2i", 0.0454, 0.7296, 0.0056], ["F", "2i", 0.1007, 0.8937, 0.2454], ["F", "2i", 0.2544, 0.4689, 0.5372], ["F", "2i", 0.323, 0.8526, 0.528], ["F", "2i", 0.3597, 1.0179, 0.8553], ["F", "2i", 0.4569, 0.4111, 0.8596]], "relaxed_in": "r²SCAN", "starting_structure": "a guess, made by putting other elements into another crystal's structure, and relaxing or resizing it with learned potentials"}, "values": {"conductivity_W_per_m_K": null}, "ground_state": {"method": "r²SCAN", "program": "dft", "energy_above_hull_meV_per_atom": 0, "magnetic_order": "antiferromagnetic", "kind_of_order_is_decided_in_this_method": false}, "notes_on_the_results": {"notes": ["The conductivity isn't settled, since at 600 K the calculated widths of its phonons are on average 8.1% of their frequencies, and we trust this perturbation theory only up to 8%. The fitted force constants give no imaginary phonon.", "The solution itself came to 1.15 W/(m K), as a mean over directions. That and the figures below may be far off, and count as no values. In our tests, crystals that were too anharmonic mostly came out at 0.4 to 0.9 times their measured conductivities, but CuI at 4 times. The force constants were fitted to the forces in 70 randomly displaced supercells, without the long-range forces of Born charges, for which the crystal's gap in r²SCAN is too narrow.", "By direction, the solution came to 1.20 W/(m K) along a, 1.09 along b and 1.06 along c, and its principal values are 0.96, 1.17 and 1.31. The lowest lies 33° from c.", "The heat capacity is 3.07 MJ/(m³ K). In displacements as large as classical thermal motion's, the cubic forces are 27% of the harmonic ones. The strongest bonds set that figure, which says little of a loosely held atom. Over all the modes, most of which carry little heat, the phonons' widths are on average 8.1% of their frequencies. Four-phonon collisions make 14% of the scattering of those that carry the heat.", "Half of the heat is carried by phonons below 44 cm⁻¹, and nine tenths below 209, in a spectrum that reaches 666 and whose widest gap runs from 578 to 639. Half is carried by free paths of over 6.4 nm, in modes that hold 0.55% of the heat capacity. Half is carried by phonons that are faster than 2.3 km/s, and half by those that live longer than 2.5 ps. These medians follow whichever modes still carry the heat, so more scattering can raise them.", "By frequency, in steps of 50 cm⁻¹ from zero, the shares of the heat are 55, 24, 7, 3, 3, 2 and 2%, with 4% above 350. By branch, counted from the lowest at each wavevector, the first 6 carry 22, 26, 24, 2, 2 and 2%, and the other 45 together 22%.", "These are the 8 modes with the largest shares of the heat on this mesh of 441 wavevectors, each with its number of equivalent wavevectors, its frequency, speed and lifetime, and their joint share: branch 3 at q = (0, 1/7, 1/7), ×2, 41 cm⁻¹, 4.7 km/s, 7.6 ps, 3.8%; branch 3 at q = (0, 0, 1/7), ×2, 29 cm⁻¹, 3.9 km/s, 9.5 ps, 3.2%; branch 3 at q = (1/9, 0, 0), ×2, 33 cm⁻¹, 4.1 km/s, 7.1 ps, 2.9%; branch 3 at q = (0, 1/7, 0), ×2, 38 cm⁻¹, 4.6 km/s, 5.0 ps, 2.5%; branch 2 at q = (0, 1/7, 0), ×2, 21 cm⁻¹, 2.7 km/s, 13 ps, 2.2%; branch 2 at q = (0, 0, 1/7), ×2, 22 cm⁻¹, 3.0 km/s, 11 ps, 2.1%; branch 2 at q = (1/9, 0, 0), ×2, 22 cm⁻¹, 2.8 km/s, 10 ps, 1.9%; branch 3 at q = (1/9, 1/7, 1/7), ×2, 43 cm⁻¹, 4.4 km/s, 3.4 ps, 1.6%. The modes nearest Γ also stand for the longer waves that the mesh misses, so their shares, and those of the lowest frequencies, depend on the mesh.", "It would be 10% higher without four-phonon scattering, the same with one isotope of each element, and the same by relaxation times. Tunnelling between modes gives 42% of it, or 0.48 W/(m K), which is left out of the shares of the heat above. Our own correction for the longest sound waves, which phono3py's mesh samples poorly, gives 10% of the conductivity. In grains of 100 nm, whose walls scatter every phonon, it is 1.07 W/(m K), or 93% as much. That includes 0.49 W/(m K) of tunnelling, which was calculated again with the walls' scattering added to the modes' widths. Of the heat in those grains, tunnelling aside, half is carried below 49 cm⁻¹ and nine tenths below 228, and the lowest three branches carry 69%. With tunnelling, the conductivity within such a grain is 1.13 W/(m K) along a, 1.00 along b and 0.99 along c. Tunnelling isn't calculated again for the mean values without four-phonon scattering and with one isotope of each element, but is held at 0.48 W/(m K).", "By the fitted force constants, the lowest optical mode at Γ is 76 cm⁻¹, moving the atoms mostly along a, with 98% of its kinetic energy on Ba; and the lowest mode of the waves that double the cell, at q = (1/2, 1/2, 1/2), is 52 cm⁻¹, with 68% of its kinetic energy on Ba, 19% on F and 13% on Cu. A mode can be low because its atoms are heavy, so these shares needn't show which atom is held most loosely.", "At 600 K its phonons are strongly damped. Heat then also shifts their frequencies, which is left out, and can change the value by a third or more.", "A separate calculation of its harmonic spectrum, by frozen waves, found no imaginary mode at its own wavevectors.", "The remaining notes are on the crystal's structure and ground state.", "The magnetic order is undecided, since the lowest states are too close to rank with confidence.", "Without a U, the gap in r²SCAN of a compound with moments on an open d shell can be several times too narrow."]}, "run_times": {"this_property": ["Drawing of randomly displaced supercells: 5 s on 4 vCPUs (AMD EPYC).", "r²SCAN single point, 74 runs (spin-polarised): from 76 s (102 atoms, 12 k-points) to 12 min (170 atoms, 30 k-points) on 16 vCPUs (AMD EPYC), summing to 6.0 h.", "phono3py and FourPhonon, phonon Boltzmann transport with three-phonon scattering and randomly sampled four-phonon processes, after a fit of force constants to given forces (17 atoms, 441 three-phonon q-points): 15 min on 16 vCPUs (AMD EPYC).", "Together these used 100 vCPU-hours."]}}